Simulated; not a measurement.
{"formula": "FrEuZnTe3", "space_group": "Cmcm", "property": "electric field gradients and quadrupole couplings", "method": {"name": "r²SCAN+rVV10", "program": "dft", "known_error": "In our tests on 74 crystals, none a known magnet or with a U, 83 quadrupole couplings lay typically 10% from the measured ones, but small ones can be far off, and in four salts with nearly degenerate d orbitals Fe's Mössbauer splittings were mostly 1.6 to 3 times too large."}, "notes": ["The gradients are for atoms at rest. Vzz is the tensor's principal value of largest size. A coupling is the size of eQVzz/h, for the isotope's tabulated quadrupole moment Q (Stone, IAEA, INDC(NDS)-0833, 2021). A site's number counts its element's sites in the structure's order.", "Spin–orbit coupling is left out, which can move the gradients at and beside Eu and Te. In our tests it moved some heavy elements' by next to nothing, and Bi's in Bi₂Se₃ by over half.", "We haven't compared a gradient at Eu with measurement, so the known error doesn't cover it.", "We haven't compared a gradient at Fr with measurement, so the known error doesn't cover it.", "The gradients are those of the magnetic state, whose order, uneven filling of the orbitals or slight distortion can give a site a gradient or an asymmetry that the structure's symmetry forbids. Where it makes a site's atoms differ, the largest is given. An NQR line leaves out the hyperfine field of that order, which would split it.", "The remaining notes are on the crystal's structure and ground state.", "Nearly all the compounds of Fr from which the hull is built are copies of like elements' compounds, so a missing competing phase is likelier than usual.", "r²SCAN puts Eu's filled 4f levels too high, which narrows the gap of a compound of divalent Eu or closes it, and its volume can be 5% too small."], "caution": "Some of these results are doubtful; see the notes after them.", "values": {"sites": {"Fr": {"Vzz_1e21_V_per_m2": 10.0, "asymmetry": 0.52}, "Eu": {"Vzz_1e21_V_per_m2": -0.55, "asymmetry": 0.18, "isotope": "151Eu", "quadrupole_coupling_size_MHz": 12.0, "highest_NQR_line_MHz": 3.57}, "Zn": {"Vzz_1e21_V_per_m2": -2.73, "asymmetry": 0.37, "Vzz_axis": "along c", "isotope": "67Zn", "quadrupole_coupling_size_MHz": 8.04, "highest_NQR_line_MHz": 2.35}, "Te1": {"Vzz_1e21_V_per_m2": -22.0, "asymmetry": 0.79}, "Te2": {"Vzz_1e21_V_per_m2": 17.4, "asymmetry": 0.21}}}, "structure": {"cell": {"a": 4.439, "b": 16.988, "c": 11.996}, "sites": [["Fr", "4c", 0, 0.261, 0.25], ["Eu", "4a", 0, 0, 0], ["Zn", "4c", 0, 0.5427, 0.25], ["Te", "4c", 0, 0.9471, 0.25], ["Te", "8f", 0, 0.3755, 0.5627]], "relaxed_in": "r²SCAN+rVV10", "starting_structure": "a guess, made by putting other elements into another crystal's structure, with its cell estimated from like compounds, by learned potentials and a fit to DFT's volumes"}, "ground_state": {"method": "r²SCAN+rVV10", "program": "dft", "energy_above_hull_meV_per_atom": 30, "magnetic_order": "antiferromagnetic", "kind_of_order_is_decided_in_this_method": false}, "notes_on_the_results": {"notes": ["At Fr, Eu, Te1 and Te2, a coarser mesh of k-points may change the gradient by up to a quarter, or by 0.04 × 10²¹ V/m² where it is small.", "The remaining notes are on the crystal's structure and ground state.", "The magnetic order is undecided, since the lowest states are too close to rank with confidence.", "r²SCAN+rVV10 can choose the wrong magnetic order in a metal."]}, "run_times": {"this_property": ["r²SCAN+rVV10 single point with electric field gradients, 2 runs (24 atoms, spin-polarised): 2.3 min (96 k-points) and 3.3 min (216 k-points) on 16 vCPUs (Intel Xeon)."]}}